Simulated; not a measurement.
{"step": "Ru(cyclo[C(C(CH3)2)CHCHC(CH3)CHCH])* → Ru* + cyclo[C(C(CH3)2)CHCHC(CH3)CHCH]*", "face": "Ru(10-11)", "about": "Part of a network of reactions for the thermal atomic layer deposition of Ru on itself. The slab was cut from the crystal at rev-vdW-DF2's lattice (a = 2.711, c = 4.276 Å), and is 6.5 Å thick, with its lowest 50% of atoms held. In rev-vdW-DF2 its surface energy is 10% above that of the lowest face that was tried, (0001). In rev-vdW-DF2's tests of this slab with Cl, CO and an adatom, a finer k-mesh than the energies' moved an energy of adsorption by up to 0.02 eV (1.0%), a wider cell (where the site was the same) by 0.008 eV (0.4%), and more held layers by 0.09 eV (4.8%), where the percentages are of those energies' mean size.", "method": "Plane-wave PAW DFT in our DFT code. rev-vdW-DF2 made the structures and vibrations, from starts that learned potentials proposed, and r²SCAN+rVV10, optB88-vdW and RPBE are single points on those structures. optB88-vdW is close kin to rev-vdW-DF2, so their agreement shows little, and RPBE has no dispersion, so it binds large fragments too weakly. A star marks what is adsorbed. Each fragment is alone in its cell on a clean face, where a film that grows is crowded and rough. Energies are electronic, with no zero-point energy unless they say so. The slab is Ru96, with its lowest 48 atoms held, in a cell of 1.59 nm² by 25 Å, with a dipole correction. Its k-mesh is 2×2 shifted for structures and 2×2 shifted for energies, which are extrapolated from a Gaussian smearing of 0.2 eV. Each energy had a search for lower electronic states. rev-vdW-DF2's also tested for a magnet, and the other methods have spin only where it found one. Wavenumbers are with the slab held still, so by the reduced mass the stretch of a bond to one of its atoms is too low, by up to about half where that atom is much the lighter. Reactants and products are each at their lowest found, and apart, from runs that aren't among those timed here. Atoms count as bonded within 1.22 times the sum of their covalent radii plus 0.1 Å, and hollows of different stacking aren't told apart.", "search": "The learned potential PET-MAD began 32 scans, and refined the lowest, which it also tried at 24 other places. Another learned potential climbed from 32 copies of the lowest tops. DFT tried 2 of the lowest paths, and a lower one may exist. Moves between sites and conformers are taken to be faster than the step. One calculator jumped between all these structures, which is the likely cause of any warning on its trajectory's energy.", "known_errors": ["Against 15 barriers of small molecules on Ru, Rh, Ir and NiAl, derived from measurements (three are those of functionals that match molecular beams, one of them RPBE), the mean absolute error was 0.41 eV (46% of the mean size) in rev-vdW-DF2, 0.50 (55%) in r²SCAN+rVV10, 0.35 (39%) in optB88-vdW and 0.16 (18%) in RPBE. On average rev-vdW-DF2 put the 7 from the gas 0.56 eV (77%) too low, the 5 splittings on the surface 0.29 eV (31%) too low and the 3 recombinations 0.28 eV (22%) too high. In rev-vdW-DF2, 29 differences between them of over 0.2 eV (0.87 on average) were 58% off, and 86% had the right sign. So rev-vdW-DF2 missed our pass mark (0.2 eV and 25%, with differences under 50% off and 85% right in sign). RPBE met it. Trends between faces are barely tested. No measured case had a halogen, a precursor or a large ligand, or was on Mo or a silicide.", "In all 26 whole reactions that were checked against tabulated enthalpies (of metal halides, carbonyls and RuO₄), all four methods put the way from the gaseous precursor to the film too far uphill, by a mean 1.6 to 1.9 eV a molecule (47% to 57% of the mean size). Their spread doesn't show this error, and how it's shared among the steps is unknown.", "A random 162 steps were searched again on PET-MAD alone, about three times as hard and from another seed. In rev-vdW-DF2 its top was over 0.1 eV lower (about 14% of a typical barrier) in 24, and that much higher in 11. Only 10 of the lower ones were converged saddles that lead to the products, and those were at most 0.5 eV lower.", "As a test of the program alone, VASP made r²SCAN+rVV10 single points on the same structures for 1099 steps of smaller fragments without spin. Its barriers differed from our DFT code's by a mean 0.004 eV (0.6% of their mean size), and by at most 0.03."], "outcome": "The top is a saddle that was converged on DFT's forces, with a negative curvature along its mode. DFT relaxations from its two sides gave the structures before and after it. Those could stop at 0.05 eV/Å, so either may be a shelf and no true minimum.", "top_above_the_reactants_eV": {"r²SCAN+rVV10": 1.3, "optB88-vdW": 1.22, "RPBE": 1.4}, "reaction_energy_eV": {"rev-vdW-DF2": -0.16, "r²SCAN+rVV10": -0.08, "optB88-vdW": -0.2, "RPBE": -0.1, "range": "0.12 eV, 89% of their mean size (0.12 eV without RPBE)", "signs": "agree"}, "rates": {"about": "By transition-state theory, at kT/h over the highest in free energy of the top and the two sides, with no tunnelling, diffusion or count of equivalent paths. Where two fragments meet, a constant is per site, and is to be multiplied by both coverages. The adsorbate's atoms vibrate harmonically on a rigid slab, with imaginary modes and those under 50 cm⁻¹ raised to that, which understates the entropy of what is loosely bound.", "°C": [200, 300, 400], "forward": {"rev-vdW-DF2_zero_point_change_to_the_top_eV": 0.0, "rev-vdW-DF2_prefactor_over_the_top_at_300_°C_per_s": "2.0e+12", "log10_rate_constant_per_s": {"rev-vdW-DF2": [-1.0, 1.3, 3.0], "r²SCAN+rVV10": [-1.5, 0.9, 2.6], "optB88-vdW": [-0.6, 1.6, 3.2], "RPBE": [-2.6, 0.0, 1.8], "range": [2.0, 1.6, 1.4], "range_without_RPBE": [0.9, 0.7, 0.6]}}, "backward": {"rev-vdW-DF2_zero_point_change_to_the_top_eV": 0.0, "rev-vdW-DF2_prefactor_over_the_top_at_300_°C_per_s": "1.6e+12", "log10_rate_constant_per_s": {"rev-vdW-DF2": [-2.8, -0.2, 1.6], "r²SCAN+rVV10": [-2.5, 0.1, 1.9], "optB88-vdW": [-2.9, -0.2, 1.6], "RPBE": [-3.8, -1.0, 1.0], "range": [1.3, 1.1, 0.9], "range_without_RPBE": [0.4, 0.3, 0.3]}}}, "in_rev-vdW-DF2": {"apart": {"Ru(cyclo[C(C(CH3)2)CHCHC(CH3)CHCH])*": "Ru to 5 Ru; C to 1 Ru (×5); C to 2 Ru", "Ru*": "Ru to 4 Ru", "cyclo[C(C(CH3)2)CHCHC(CH3)CHCH]*": "C to 1 Ru (×6)"}, "along_the_path": {"before": {"eV_against_the_top_on_the_structures_mesh": -0.73, "parting_Ru1–C2_Å": 2.44, "bonded": "Ru to 4 Ru; C to 1 Ru (×7)"}, "top": {"eV_against_the_top_on_the_structures_mesh": 0.0, "parting_Ru1–C2_Å": 2.89, "bonded": "Ru to 3 Ru; C to 1 Ru (×6); C to 2 Ru"}, "after": {"eV_against_the_top_on_the_structures_mesh": -0.33, "parting_Ru1–C2_Å": 3.56, "bonded": "Ru to 3 Ru; C to 1 Ru (×7)"}}, "at_the_top": {"bonds_to_the_slab_Å": {"Ru1–Ru(s)": [2.28, 2.3, 2.98], "C6–Ru(s)": [2.23], "C7–Ru(s)": [2.51, 2.54], "C9–Ru(s)": [2.16], "C11–Ru(s)": [2.4], "C12–Ru(s)": [2.22], "C21–Ru(s)": [2.18], "C23–Ru(s)": [2.21]}, "own_bonds_Å": {"C2–C6": 1.51, "C6–C7": 1.44, "C7–C9": 1.44, "C9–C11": 1.47, "C11–C12": 1.45, "C12–C13": 1.52, "C12–C17": 1.52, "C11–C21": 1.45, "C6–C23": 1.47, "C21–C23": 1.43}, "bader_charge_e": -0.53, "bader_charges_e": {"Ru1": -0.01, "C2": 0.02, "C6": -0.07, "C7": -0.12, "C9": -0.12, "C11": -0.07, "C12": -0.09, "C13": 0.02, "C17": 0.01, "C21": -0.11, "C23": -0.14}, "work_function_eV": {"clean": 5.2, "with_it": 4.2}, "d_band_centre_of_the_bonded_atoms_when_clean_eV": -1.38, "largest_move_of_a_slab_atom_Å": 0.2, "wavenumbers_cm-1": "66i 50 64 102 144 161 174 186 189 217 240 250 262 302 332 348 369 383 413 427 472 485 534 566 638 651 749 776 794 854 869 872 895 920 954 964 994 1027 1047 1049 1111 1133 1150 1244 1281 1297 1319 1331 1342 1358 1362 1382 1395 1404 1410 1422 1430 1432 1448 2691 2864 2871 2898 2920 2941 2963 2970 2986 2994 3028 3071 3094", "structure_Å": "Ru1 0.00 0.00 1.71; C2 1.59 -2.03 3.02; H3 1.75 -2.43 4.04; H4 2.48 -1.46 2.73; H5 0.72 -1.33 3.15; C6 1.27 -3.16 2.06; C7 -0.11 -3.59 1.94; H8 -0.88 -2.86 2.22; C9 -0.51 -4.97 1.95; H10 -1.52 -5.16 2.32; C11 0.48 -6.03 2.11; C12 0.09 -7.40 2.32; C13 -1.30 -7.70 2.86; H14 -2.10 -7.09 2.42; H15 -1.32 -7.55 3.96; H16 -1.57 -8.75 2.67; C17 1.11 -8.37 2.88; H18 1.27 -8.17 3.96; H19 2.09 -8.33 2.38; H20 0.74 -9.41 2.78; C21 1.88 -5.62 2.17; H22 2.62 -6.34 2.51; C23 2.26 -4.24 2.06; H24 3.27 -3.98 2.40; Ru(s) -1.74 1.46 -0.22; Ru(s) -1.14 -1.04 0.00; Ru(s) 0.87 1.26 0.02; Ru(s) 1.04 -2.61 -0.09; Ru(s) -0.69 -4.76 -0.20; Ru(s) 0.19 -7.31 0.10; Ru(s) 2.06 -5.14 0.05"}}, "notes": ["Whatever has over nine atoms other than H is in a wider cell than the rest. Each energy is taken against its own cell's clean slab."], "doubts": ["Some of these results are doubtful; see the notes after them."], "notes_on_the_results": {"doubts": ["Ru(cyclo[C(C(CH3)2)CHCHC(CH3)CHCH])* has a ring that lies on the slab, and holds its Ru by only one carbon, so it's well on the way to splitting."]}, "run_times": ["a search for a fragment's poses with the learned potential PET-MAD (120 atoms): 1,622 s on 16 vCPUs (AMD EPYC).", "a search for a step's saddles with the learned potential PET-MAD (120 atoms): 1,731 s on 16 vCPUs (Intel Xeon).", "rev-vdW-DF2 search for a saddle and its ends in our DFT code, with the learned potential PET-MAD choosing the steps, 3 runs (120 atoms): 959 to 3,536 s each on 16 vCPUs (AMD EPYC, Intel Xeon).", "rev-vdW-DF2 relaxation of a slab in our DFT code (96 atoms): 107 s on 16 vCPUs (Intel Xeon).", "rev-vdW-DF2 single point on a slab in our DFT code, with a search for lower electronic states, 3 runs (96 to 120 atoms): 45 to 1,966 s each on 16 vCPUs (AMD EPYC, Intel Xeon).", "r²SCAN+rVV10 single point on a slab in our DFT code, with a search for lower electronic states, 2 runs (96 to 120 atoms): 422 to 492 s each on 16 vCPUs (Intel Xeon).", "optB88-vdW single point on a slab in our DFT code, with a search for lower electronic states, 2 runs (96 to 120 atoms): 58 to 99 s each on 16 vCPUs (AMD EPYC).", "RPBE single point on a slab in our DFT code, with a search for lower electronic states, 2 runs (96 to 120 atoms): 39 to 85 s each on 16 vCPUs (AMD EPYC, Intel Xeon).", "searches for saddles and their ends with a learned potential, and not DFT (120 atoms): 23 s on one shared H100.", "rev-vdW-DF2 relaxation of a held top in our DFT code, with the learned potential PET-MAD choosing the steps (120 atoms): 313 s on 16 vCPUs (Intel Xeon).", "rev-vdW-DF2 force constants of an adsorbate by finite differences in our DFT code, 4 runs (120 atoms): 1,420 to 2,893 s each on 16 vCPUs (Intel Xeon)."]}